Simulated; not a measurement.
{"formula": "Li6Ir2O7", "space_group": "P-1", "property": "Bader charges", "method": {"name": "r²SCAN, with Bader's analysis of the density", "program": "our DFT code", "known_error": "In our tests on over 100 crystals, our DFT code's and VASP's mean charges of an element differed by 0.01 e in the median, and by about 0.3 e at most, in perchlorates, where our DFT code's match a calculation with all the electrons."}, "notes": ["Sites are numbered by element in the order of the structure's list, and are given only where an element's atoms differ by 0.05 e or more.", "A Bader charge is not an oxidation state: in a salt it's usually smaller, and in an alloy it also counts how the atoms share the space.", "Our own script averages the atoms' charges, and gives any maximum of the density on a bond between two like atoms of a non-metal or metalloid to those atoms.", "The values leave out spin–orbit coupling."], "caution": "The crystal's structure or ground state is in some doubt; see the notes after the results.", "values": {"mean_charges_e": {"Li": 0.9, "Ir": 1.65, "O": -1.24}, "charges_of_unlike_sites_e": {"O1": -1.3, "O2": -1.34, "O3": -1.17, "O4": -1.18}, "mean_basin_volumes_Å3": {"Li": 3.0, "Ir": 11.9, "O": 13.9}}, "structure": {"cell": {"a": 5.022, "b": 4.993, "c": 5.863, "alpha": 72.69, "beta": 89.71, "gamma": 83.59}, "sites": [["Li", "2i", 0.1221, 0.2716, 0.1698], ["Li", "2i", 0.1217, 0.3011, 0.6912], ["Li", "2i", 0.4326, 0.7235, 0.5631], ["Ir", "2i", 0.3814, 0.7714, 0.0609], ["O", "1a", 0, 0, 0], ["O", "2i", 0.2404, 0.5262, 0.3559], ["O", "2i", 0.2743, 0.5097, 0.8868], ["O", "2i", 0.4921, 0.0036, 0.2644]], "relaxed_in": "r²SCAN", "starting_structure": "a calculated one from the Open Quantum Materials Database"}, "ground_state": {"method": "r²SCAN", "program": "our DFT code", "energy_above_hull_meV_per_atom": 51, "magnetic_order": "none"}, "notes_on_the_results": {"notes": ["The remaining notes are on the crystal's structure and ground state.", "In r²SCAN, a gap as narrow as this crystal's is often half the real one, or less."]}, "run_times": {"this_property": ["Our DFT code, r²SCAN single point with Bader charges (15 atoms, 320 k-points): 16 s on 16 vCPUs (Intel Xeon)."]}}